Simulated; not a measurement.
{"material": "LaB₆ on AlSb(110)", "family": "metallic compounds on III–V and II–VI semiconductors", "design": {"semiconductor": "AlSb", "face": "(110)", "contact": "LaB6"}, "name": "LaB₆ on AlSb(110)", "semiconductor": "AlSb", "semiconductor_face": "(110)", "contact": "LaB6", "contact_structure": "relaxed from COD 2104747", "contact_space_group": "Pm-3m", "spin": "none, so any magnetic order is left out", "terminating_element": null, "segregated_element": null, "method": "Periodic cells of alternating semiconductor and contact, each with two interfaces and its own orientation of the contact, which takes the strain. The learned potential PET-MAD chose each cell's endings and arrangement. Our DFT code then relaxed all but the semiconductor's middle in r²SCAN (PAW, 480 eV). A barrier joins r²SCAN's Fermi level to the bulk's HSE06 band edges through the electrostatic potential in that middle, with spin–orbit coupling in the valence edge. It and the interface energy are means of the cell's two interfaces. The interface energy is against the bulk semiconductor and the strained contact, whose strain energy is the learned potential's, at the chemical potentials given, which are in the middle of any range that is left free, and against the pure element for any added atoms. That with no reservoir has each cell at the potentials that favour it least, of those that the two crystals allow. A relaxation has settled once its forces are under 0.12 eV/Å and the next step promises under 0.03 eV, or once they are under 0.35 eV/Å and two steps have gained under 0.03 eV.", "check_against_measurements": {"summary": "This method failed its comparison with measurements on such contacts. Against 47 published barriers of cleanly laid contacts on III–V crystals, nearly all pure metals and two on an antimony-covered face, it was 0.30 eV off (root mean square), and 0.19 eV too low on average. The difference between two contacts on one crystal was 0.22 eV off, which is worse than the 0.17 eV of predicting none, though the difference between two semiconductors under one metal did beat that. These compounds, the ordered alloys and interface energies are unchecked. So these values are this method's, and aren't known to be a real contact's.", "properties": {}}, "notes": ["every interface is clean and at 0 K; the search lets the outer 3 to 4 Å of each crystal mix, which for a reactive metal can take up most or all of the contact, as that may be only 11 Å thick", "the search is short and can miss the lowest arrangement, and the barriers have no image lowering or band bending", "the k-mesh is shifted to leave out the zone's centre, so states at a band's very edge aren't sampled; a negative barrier means that the Fermi level lies in the band, and its size is rough", "VASP supplied the band edges' small steps from the k-mesh to the true extrema, and the spin–orbit shift"], "electron_barrier_eV": 1.02, "hole_barrier_eV": 0.55, "hse06_band_gap_eV": 1.57, "interface_energy_J_per_m2": 1.33, "interface_energy_with_no_reservoir_J_per_m2": 2.37, "values_are": "means over the cells", "cells_without_a_result": 0, "barrier_standard_error_eV": 0.2, "barrier_standard_error_is": "from the difference between a cell's two interfaces", "chemical_potentials_against_the_elements_eV": {"Al": -0.27, "Sb": -0.27, "La": -2.2, "B": -0.37}, "cells": [{"contact_face": "(100)", "contact_strains_percent": [5.2, -0.8], "area_angstrom2": 108.0, "formula": "Al42B108La24Sb46", "electron_barrier_eV": 1.01, "hole_barrier_eV": 0.56, "interface_energy_J_per_m2": 1.31, "rough_electron_barriers_at_the_semiconductors_upper_and_lower_faces_from_the_field_in_its_middle_eV": [0.61, 1.41], "depth_of_the_deepest_atom_whose_bonding_differs_from_the_bulks_angstrom": 4.2, "k_mesh": [4, 2, 1], "largest_force_eV_per_angstrom": 0.027, "relaxation_settled": true, "thickest_mixed_layer_angstrom": 0.0, "contact_atoms": 132, "contact_atoms_over_3.6_angstrom_from_the_semiconductors": 104, "structure_from_the_learned_potential": {"lattice_angstrom": [[8.74, 0.0, 0.0], [0.0, 12.361, 0.0], [-2.194, -2.769, 38.178]], "species": ["B", "B", "B", "B", "B", "B", "B", "B", "B", "B", "B", "B", "B", "B", "B", "B", "B", "B", "B", "B", "B", "B", "B", "B", "B", "B", "B", "B", "B", "B", "La", "La", "La", "La", "La", "La", "Al", "Sb", "Al", "Sb", "Al", "Al", "Sb", "Sb", "Sb", "Sb", "Al", "Sb", "Sb", "Al", "Al", "Sb", "Al", "Al", "Sb", "Al", "Al", "Al", "Al", "Sb", "Sb", "Sb", "Sb", "Al", "Al", "Al", "Al", "Sb", "Sb", "Sb", "Sb", "Al", "Al", "Al", "Al", "Sb", "Sb", "Sb", "Sb", "Al", "Al", "Al", "Al", "Sb", "Sb", "Sb", "Sb", "Al", "Al", "Al", "Al", "Sb", "Sb", "Sb", "Sb", "Al", "Al", "Al", "Al", "Sb", "Sb", "Sb", "Sb", "Sb", "Sb", "Al", "Al", "Sb", "Al", "Al", "Sb", "Al", "Al", "Sb", "Sb", "Al", "Sb", "Sb", "Al", "Sb", "Sb", "Sb", "Al", "Sb", "La", "La", "La", "La", "La", "La", "B", "B", "B", "B", "B", "B", "B", "B", "B", "B", "B", "B", "B", "B", "B", "B", "B", "B", "B", "B", "B", "B", "B", "B", "B", "B", "B", "B", "B", "B", "B", "B", "B", "B", "B", "B", "La", "La", "La", "La", "La", "La", "B", "B", "B", "B", "B", "B", "B", "B", "B", "B", "B", "B", "B", "B", "B", "B", "B", "B", "B", "B", "B", "B", "B", "B", "B", "B", "B", "B", "B", "B", "B", "B", "B", "B", "B", "B", "La", "La", "La", "La", "La", "La", "B", "B", "B", "B", "B", "B"], "cartesian_positions_angstrom": [[6.57, 1.18, -14.814], [7.863, 2.406, -14.806], [2.199, 7.764, -14.764], [5.275, 2.405, -14.809], [6.569, 11.889, -14.784], [2.199, 9.417, -14.744], [3.479, 2.411, -14.795], [0.918, 2.411, -14.794], [2.198, 1.182, -14.785], [2.198, 11.868, -14.766], [3.487, 6.535, -14.738], [7.856, 10.66, -14.746], [3.486, 10.635, -14.747], [0.911, 6.535, -14.741], [0.909, 10.634, -14.749], [6.569, 3.638, -14.758], [5.28, 10.662, -14.749], [7.855, 6.519, -14.717], [6.57, 5.293, -14.713], [5.282, 6.519, -14.719], [6.568, 9.435, -14.709], [2.198, 3.638, -14.741], [2.199, 5.31, -14.708], [6.568, 7.748, -14.69], [6.569, 2.382, -13.562], [2.198, 6.596, -13.472], [6.567, 10.726, -13.468], [2.198, 10.639, -13.464], [2.2, 2.391, -13.473], [6.569, 6.468, -13.406], [0.152, 0.362, -12.973], [4.232, 0.365, -12.972], [4.319, 4.429, -12.92], [8.605, 8.585, -12.896], [0.068, 4.432, -12.917], [4.525, 8.585, -12.898], [6.566, 11.323, -11.357], [6.562, 1.855, -11.374], [2.198, 10.113, -11.308], [2.196, 7.181, -11.207], [6.566, 6.36, -11.124], [6.57, 8.786, -9.891], [4.42, 10.729, -9.874], [8.714, 10.729, -9.877], [4.503, 4.978, -9.818], [8.621, 4.968, -9.813], [6.56, 3.422, -9.227], [2.187, 1.774, -7.893], [2.188, 8.0, -7.777], [0.172, 0.067, -7.602], [4.2, 0.068, -7.601], [6.558, 1.397, -7.554], [0.141, 6.344, -7.539], [4.232, 6.344, -7.539], [6.559, 7.674, -7.502], [2.185, 3.09, -5.463], [2.185, 9.27, -5.463], [6.555, 3.09, -5.463], [6.555, 9.27, -5.463], [0.0, 10.816, -5.463], [0.0, 4.635, -5.463], [4.37, 10.816, -5.463], [4.37, 4.635, -5.463], [4.37, 6.18, -3.278], [4.37, 0.0, -3.278], [0.0, 6.18, -3.278], [0.0, 0.0, -3.278], [2.185, 1.545, -3.278], [2.185, 7.725, -3.278], [6.555, 1.545, -3.278], [6.555, 7.725, -3.278], [6.555, 9.27, -1.092], [6.555, 3.09, -1.092], [2.185, 9.27, -1.092], [2.185, 3.09, -1.092], [4.37, 4.635, -1.092], [4.37, 10.816, -1.092], [0.0, 4.635, -1.092], [0.0, 10.816, -1.092], [0.0, 0.0, 1.092], [0.0, 6.18, 1.092], [4.37, 0.0, 1.092], [4.37, 6.18, 1.092], [6.555, 7.725, 1.092], [6.555, 1.545, 1.092], [2.185, 7.725, 1.092], [2.185, 1.545, 1.092], [2.185, 3.09, 3.278], [2.185, 9.27, 3.278], [6.555, 3.09, 3.278], [6.555, 9.27, 3.278], [0.0, 10.816, 3.278], [0.0, 4.635, 3.278], [4.37, 10.816, 3.278], [4.37, 4.635, 3.278], [4.37, 6.18, 5.463], [4.37, 0.0, 5.463], [0.0, 6.18, 5.463], [0.0, 0.0, 5.463], [2.185, 1.545, 5.463], [2.185, 7.725, 5.463], [6.555, 1.545, 5.463], [6.555, 7.725, 5.463], [4.37, 10.669, 7.584], [4.368, 4.659, 7.603], [2.156, 3.192, 7.592], [6.575, 3.19, 7.594], [0.001, 10.687, 7.617], [6.555, 9.168, 7.707], [2.185, 9.167, 7.707], [8.737, 4.775, 7.727], [8.727, 0.319, 9.326], [4.358, 0.221, 9.359], [2.202, 1.656, 9.69], [6.516, 1.656, 9.693], [4.374, 5.987, 9.887], [2.236, 7.72, 10.088], [6.51, 7.724, 10.092], [0.002, 6.089, 10.119], [8.736, 3.832, 11.592], [4.365, 3.872, 11.606], [4.368, 11.215, 11.631], [4.373, 8.401, 11.691], [0.001, 11.517, 11.682], [2.149, 1.736, 13.068], [6.573, 1.736, 13.07], [2.118, 5.881, 13.25], [6.619, 5.878, 13.252], [2.051, 9.856, 13.336], [6.692, 9.853, 13.335], [4.376, 7.906, 13.841], [4.375, 11.927, 13.805], [0.004, 7.86, 13.892], [0.007, 3.843, 13.85], [4.379, 3.862, 13.845], [0.006, 11.992, 13.86], [4.375, 0.873, 14.975], [4.376, 2.546, 15.002], [0.006, 2.544, 15.037], [0.006, 0.883, 15.05], [4.375, 6.66, 15.099], [3.086, 12.0, 15.058], [5.664, 12.0, 15.061], [3.086, 3.774, 15.085], [7.453, 3.77, 15.09], [5.667, 3.774, 15.089], [1.299, 3.771, 15.092], [7.453, 12.005, 15.091], [1.297, 12.006, 15.095], [3.089, 7.877, 15.136], [5.661, 7.878, 15.139], [4.374, 9.109, 15.123], [4.376, 5.01, 15.117], [0.004, 9.093, 15.176], [4.375, 10.768, 15.103], [7.464, 7.867, 15.178], [1.286, 7.868, 15.179], [0.004, 6.651, 15.173], [0.005, 10.773, 15.139], [0.006, 5.004, 15.137], [0.006, 3.742, 16.323], [0.004, 12.033, 16.325], [0.005, 7.871, 16.42], [4.375, 3.74, 16.314], [4.374, 12.037, 16.282], [4.374, 7.878, 16.358], [6.564, 1.688, 17.177], [6.568, 9.918, 17.27], [6.569, 5.811, 17.242], [2.195, 1.688, 17.176], [2.191, 9.918, 17.272], [2.188, 5.812, 17.24], [0.006, 3.749, 18.014], [0.006, 12.014, 18.001], [0.007, 7.872, 18.071], [4.376, 3.745, 18.015], [4.376, 12.026, 17.98], [4.376, 7.871, 18.033], [7.459, 3.752, 19.258], [7.458, 12.006, 19.236], [7.459, 7.872, 19.293], [3.09, 3.754, 19.262], [3.089, 12.008, 19.23], [3.089, 7.872, 19.276], [0.006, 4.981, 19.268], [0.005, 0.873, 19.239], [0.006, 9.108, 19.288], [4.376, 4.983, 19.261], [4.376, 0.876, 19.238], [4.376, 9.108, 19.264], [1.294, 3.752, 19.261], [1.293, 12.007, 19.239], [1.294, 7.873, 19.296], [5.662, 3.754, 19.264], [5.662, 12.008, 19.232], [5.663, 7.873, 19.279], [0.007, 2.527, 19.254], [0.007, 10.776, 19.249], [0.007, 6.644, 19.299], [4.377, 2.531, 19.266], [4.377, 10.778, 19.234], [4.377, 6.645, 19.271], [0.005, 3.74, 20.506], [0.004, 12.014, 20.478], [0.005, 7.877, 20.53], [4.375, 3.76, 20.517], [4.375, 12.013, 20.47], [4.376, 7.868, 20.513], [6.572, 1.682, 21.294], [6.57, 9.937, 21.286], [6.572, 5.799, 21.316], [2.184, 1.682, 21.295], [2.188, 9.937, 21.286], [2.185, 5.798, 21.318], [0.005, 3.75, 22.197], [0.004, 12.017, 22.147], [0.004, 7.87, 22.193], [4.375, 3.763, 22.22], [4.376, 12.016, 22.148], [4.375, 7.865, 22.19]]}, "structure_relaxed_in_r2scan": {"lattice_angstrom": [[8.74, 0.0, 0.0], [0.0, 12.361, 0.0], [-2.19, -2.751, 38.258]], "species": ["B", "B", "B", "B", "B", "B", "B", "B", "B", "B", "B", "B", "B", "B", "B", "B", "B", "B", "B", "B", "B", "B", "B", "B", "B", "B", "B", "B", "B", "B", "La", "La", "La", "La", "La", "La", "Al", "Sb", "Al", "Sb", "Al", "Al", "Sb", "Sb", "Sb", "Sb", "Al", "Sb", "Sb", "Al", "Al", "Sb", "Al", "Al", "Sb", "Al", "Al", "Al", "Al", "Sb", "Sb", "Sb", "Sb", "Al", "Al", "Al", "Al", "Sb", "Sb", "Sb", "Sb", "Al", "Al", "Al", "Al", "Sb", "Sb", "Sb", "Sb", "Al", "Al", "Al", "Al", "Sb", "Sb", "Sb", "Sb", "Al", "Al", "Al", "Al", "Sb", "Sb", "Sb", "Sb", "Al", "Al", "Al", "Al", "Sb", "Sb", "Sb", "Sb", "Sb", "Sb", "Al", "Al", "Sb", "Al", "Al", "Sb", "Al", "Al", "Sb", "Sb", "Al", "Sb", "Sb", "Al", "Sb", "Sb", "Sb", "Al", "Sb", "La", "La", "La", "La", "La", "La", "B", "B", "B", "B", "B", "B", "B", "B", "B", "B", "B", "B", "B", "B", "B", "B", "B", "B", "B", "B", "B", "B", "B", "B", "B", "B", "B", "B", "B", "B", "B", "B", "B", "B", "B", "B", "La", "La", "La", "La", "La", "La", "B", "B", "B", "B", "B", "B", "B", "B", "B", "B", "B", "B", "B", "B", "B", "B", "B", "B", "B", "B", "B", "B", "B", "B", "B", "B", "B", "B", "B", "B", "B", "B", "B", "B", "B", "B", "La", "La", "La", "La", "La", "La", "B", "B", "B", "B", "B", "B"], "cartesian_positions_angstrom": [[6.563, 1.157, -14.863], [7.867, 2.391, -14.861], [2.193, 7.752, -14.808], [5.259, 2.391, -14.861], [6.563, 11.877, -14.84], [2.192, 9.394, -14.796], [3.484, 2.398, -14.86], [0.901, 2.398, -14.86], [2.193, 1.161, -14.853], [2.192, 11.863, -14.815], [3.495, 6.515, -14.806], [7.866, 10.651, -14.801], [3.493, 10.625, -14.794], [0.89, 6.515, -14.806], [0.892, 10.625, -14.795], [6.563, 3.628, -14.82], [5.259, 10.651, -14.801], [7.863, 6.498, -14.784], [6.563, 5.272, -14.786], [5.262, 6.497, -14.784], [6.562, 9.407, -14.78], [2.193, 3.624, -14.827], [2.193, 5.281, -14.781], [6.562, 7.74, -14.765], [6.563, 2.377, -13.609], [2.193, 6.548, -13.527], [6.562, 10.685, -13.516], [2.192, 10.634, -13.496], [2.193, 2.38, -13.55], [6.562, 6.464, -13.466], [0.141, 0.356, -13.017], [4.244, 0.356, -13.018], [4.312, 4.403, -12.944], [8.638, 8.58, -12.974], [0.074, 4.404, -12.944], [4.486, 8.58, -12.974], [6.562, 11.276, -11.415], [6.563, 1.893, -11.422], [2.191, 10.132, -11.334], [2.191, 7.061, -11.268], [6.561, 6.387, -11.186], [6.56, 8.75, -9.925], [4.433, 10.706, -9.914], [8.689, 10.704, -9.913], [4.504, 4.972, -9.827], [8.615, 4.971, -9.825], [6.558, 3.438, -9.24], [2.187, 1.76, -7.903], [2.188, 8.01, -7.778], [0.157, 0.067, -7.594], [4.218, 0.068, -7.594], [6.558, 1.409, -7.554], [0.139, 6.345, -7.545], [4.237, 6.344, -7.546], [6.558, 7.678, -7.508], [2.185, 3.09, -5.463], [2.185, 9.27, -5.463], [6.555, 3.09, -5.463], [6.555, 9.27, -5.463], [0.0, 10.816, -5.463], [0.0, 4.635, -5.463], [4.37, 10.816, -5.463], [4.37, 4.635, -5.463], [4.37, 6.18, -3.278], [4.37, 0.0, -3.278], [0.0, 6.18, -3.278], [0.0, 0.0, -3.278], [2.185, 1.545, -3.278], [2.185, 7.725, -3.278], [6.555, 1.545, -3.278], [6.555, 7.725, -3.278], [6.555, 9.27, -1.092], [6.555, 3.09, -1.092], [2.185, 9.27, -1.092], [2.185, 3.09, -1.092], [4.37, 4.635, -1.092], [4.37, 10.816, -1.092], [0.0, 4.635, -1.092], [0.0, 10.816, -1.092], [0.0, 0.0, 1.092], [0.0, 6.18, 1.092], [4.37, 0.0, 1.092], [4.37, 6.18, 1.092], [6.555, 7.725, 1.092], [6.555, 1.545, 1.092], [2.185, 7.725, 1.092], [2.185, 1.545, 1.092], [2.185, 3.09, 3.278], [2.185, 9.27, 3.278], [6.555, 3.09, 3.278], [6.555, 9.27, 3.278], [0.0, 10.816, 3.278], [0.0, 4.635, 3.278], [4.37, 10.816, 3.278], [4.37, 4.635, 3.278], [4.37, 6.18, 5.463], [4.37, 0.0, 5.463], [0.0, 6.18, 5.463], [0.0, 0.0, 5.463], [2.185, 1.545, 5.463], [2.185, 7.725, 5.463], [6.555, 1.545, 5.463], [6.555, 7.725, 5.463], [4.37, 10.67, 7.571], [4.371, 4.669, 7.61], [2.167, 3.182, 7.6], [6.575, 3.181, 7.6], [0.001, 10.68, 7.617], [6.549, 9.164, 7.707], [2.193, 9.163, 7.708], [8.741, 4.777, 7.732], [8.74, 0.314, 9.334], [4.37, 0.219, 9.355], [2.213, 1.643, 9.692], [6.528, 1.644, 9.692], [4.372, 5.961, 9.925], [2.238, 7.717, 10.131], [6.506, 7.717, 10.13], [0.002, 6.057, 10.152], [8.742, 3.819, 11.632], [4.371, 3.834, 11.638], [4.374, 11.264, 11.667], [4.372, 8.383, 11.724], [0.005, 11.503, 11.693], [2.16, 1.7, 13.074], [6.585, 1.701, 13.074], [2.13, 5.869, 13.29], [6.615, 5.869, 13.29], [2.044, 9.837, 13.366], [6.702, 9.837, 13.366], [4.373, 7.9, 13.863], [4.373, 11.938, 13.84], [0.003, 7.858, 13.913], [0.002, 3.842, 13.883], [4.372, 3.852, 13.876], [0.002, 11.989, 13.874], [4.373, 0.878, 15.024], [4.372, 2.536, 15.044], [0.002, 2.536, 15.07], [0.002, 0.887, 15.074], [4.373, 6.653, 15.142], [3.069, 12.002, 15.106], [5.677, 12.002, 15.106], [3.068, 3.772, 15.125], [7.436, 3.769, 15.13], [5.676, 3.772, 15.125], [1.309, 3.769, 15.13], [7.438, 12.006, 15.124], [1.308, 12.007, 15.124], [3.071, 7.873, 15.175], [5.675, 7.873, 15.175], [4.373, 9.114, 15.161], [4.372, 5.012, 15.155], [0.003, 9.099, 15.206], [4.373, 10.761, 15.136], [7.447, 7.865, 15.209], [1.299, 7.864, 15.209], [0.002, 6.647, 15.206], [0.003, 10.763, 15.164], [0.002, 5.01, 15.177], [0.002, 3.742, 16.373], [0.003, 12.034, 16.361], [0.003, 7.87, 16.455], [4.372, 3.742, 16.362], [4.373, 12.026, 16.338], [4.373, 7.88, 16.402], [6.572, 1.702, 17.19], [6.569, 9.928, 17.216], [6.574, 5.831, 17.218], [2.173, 1.702, 17.19], [2.176, 9.928, 17.217], [2.171, 5.831, 17.218], [0.003, 3.754, 18.041], [0.003, 12.012, 18.018], [0.003, 7.873, 18.092], [4.373, 3.751, 18.036], [4.373, 12.016, 18.01], [4.373, 7.873, 18.056], [7.445, 3.758, 19.291], [7.444, 12.003, 19.261], [7.444, 7.876, 19.316], [3.075, 3.759, 19.286], [3.075, 12.004, 19.261], [3.075, 7.877, 19.302], [0.003, 4.991, 19.297], [0.003, 0.877, 19.268], [0.003, 9.114, 19.318], [4.373, 4.991, 19.29], [4.373, 0.877, 19.268], [4.373, 9.113, 19.293], [1.302, 3.758, 19.291], [1.302, 12.003, 19.261], [1.302, 7.876, 19.316], [5.671, 3.759, 19.286], [5.671, 12.004, 19.261], [5.671, 7.877, 19.302], [0.003, 2.525, 19.286], [0.003, 10.767, 19.271], [0.003, 6.641, 19.326], [4.373, 2.527, 19.29], [4.373, 10.769, 19.265], [4.373, 6.643, 19.298], [0.003, 3.753, 20.541], [0.003, 12.007, 20.503], [0.003, 7.876, 20.566], [4.373, 3.759, 20.547], [4.373, 12.006, 20.505], [4.373, 7.876, 20.544], [6.562, 1.71, 21.362], [6.575, 9.926, 21.381], [6.543, 5.828, 21.411], [2.184, 1.71, 21.362], [2.172, 9.926, 21.381], [2.203, 5.827, 21.411], [0.003, 3.764, 22.208], [0.003, 12.008, 22.151], [0.003, 7.867, 22.216], [4.373, 3.76, 22.218], [4.373, 12.01, 22.165], [4.373, 7.873, 22.201]]}}, {"contact_face": "(100)", "contact_strains_percent": [5.2, -0.8], "area_angstrom2": 108.0, "formula": "Al43B108La24Sb45", "electron_barrier_eV": 1.03, "hole_barrier_eV": 0.54, "interface_energy_J_per_m2": 1.36, "rough_electron_barriers_at_the_semiconductors_upper_and_lower_faces_from_the_field_in_its_middle_eV": [0.96, 1.1], "k_mesh": [4, 2, 1], "largest_force_eV_per_angstrom": 0.06, "relaxation_settled": true, "thickest_mixed_layer_angstrom": 0.0, "contact_atoms": 132, "contact_atoms_over_3.6_angstrom_from_the_semiconductors": 111, "structure_from_the_learned_potential": {"lattice_angstrom": [[0.0, 6.18, 0.0], [-17.48, 0.0, 0.0], [-4.922, 2.774, 38.041]], "species": ["B", "B", "B", "B", "B", "B", "B", "B", "B", "B", "B", "B", "B", "B", "B", "B", "B", "B", "B", "B", "B", "B", "B", "B", "B", "B", "B", "B", "B", "B", "La", "La", "La", "La", "La", "La", "Al", "Sb", "Sb", "Sb", "Sb", "Sb", "Al", "Al", "Al", "Sb", "Sb", "Al", "Al", "Al", "Sb", "Sb", "Sb", "Al", "Al", "Sb", "Al", "Al", "Al", "Al", "Sb", "Sb", "Sb", "Sb", "Al", "Al", "Al", "Al", "Sb", "Sb", "Sb", "Sb", "Al", "Al", "Al", "Al", "Sb", "Sb", "Sb", "Sb", "Al", "Al", "Al", "Al", "Sb", "Sb", "Sb", "Sb", "Al", "Al", "Al", "Al", "Sb", "Sb", "Sb", "Sb", "Al", "Al", "Al", "Al", "Sb", "Sb", "Sb", "Sb", "Al", "Sb", "Al", "Sb", "Sb", "Sb", "Al", "Al", "Al", "Sb", "Al", "Sb", "Al", "Al", "Sb", "Sb", "Sb", "Al", "Al", "Sb", "La", "La", "La", "La", "La", "La", "B", "B", "B", "B", "B", "B", "B", "B", "B", "B", "B", "B", "B", "B", "B", "B", "B", "B", "B", "B", "B", "B", "B", "B", "B", "B", "B", "B", "B", "B", "B", "B", "B", "B", "B", "B", "La", "La", "La", "La", "La", "La", "B", "B", "B", "B", "B", "B", "B", "B", "B", "B", "B", "B", "B", "B", "B", "B", "B", "B", "B", "B", "B", "B", "B", "B", "B", "B", "B", "B", "B", "B", "B", "B", "B", "B", "B", "B", "La", "La", "La", "La", "La", "La", "B", "B", "B", "B", "B", "B"], "cartesian_positions_angstrom": [[-11.474, 0.614, -14.937], [-1.605, 0.615, -14.96], [-11.456, 2.429, -14.924], [-1.624, 2.43, -14.944], [-5.653, 2.431, -14.96], [-7.422, 2.432, -14.954], [-5.664, 0.614, -14.967], [-7.412, 0.613, -14.962], [-2.765, 5.513, -14.978], [-10.312, 5.512, -14.946], [-2.774, 3.707, -14.945], [-17.33, 2.438, -14.896], [-10.302, 3.703, -14.918], [-13.232, 2.437, -14.884], [-8.553, 5.507, -14.938], [-4.523, 5.508, -14.96], [-17.327, 0.623, -14.887], [-8.561, 3.71, -14.912], [-13.233, 0.622, -14.876], [-4.514, 3.709, -14.936], [-14.394, 3.715, -14.833], [-16.169, 3.716, -14.838], [-14.394, 5.525, -14.83], [-16.168, 5.526, -14.834], [-6.534, 1.552, -13.732], [-0.771, 1.547, -13.69], [-12.311, 1.546, -13.674], [-9.435, 4.635, -13.655], [-3.636, 4.636, -13.682], [-15.282, 4.628, -13.575], [-15.286, 1.573, -13.019], [-9.414, 1.295, -13.018], [-3.665, 1.288, -13.033], [-0.868, 4.607, -13.012], [-12.224, 4.603, -12.997], [-6.529, 4.573, -12.956], [-15.285, 4.522, -11.438], [-6.537, 1.397, -11.488], [-12.283, 1.328, -11.422], [-0.811, 1.331, -11.433], [-8.81, 4.826, -10.097], [-4.287, 4.826, -10.082], [-2.165, 3.128, -9.85], [-10.936, 3.128, -9.848], [-15.301, 2.625, -9.786], [-17.331, 4.532, -9.672], [-13.251, 4.527, -9.664], [-6.548, 3.373, -9.636], [-8.739, 6.136, -7.72], [-4.369, 6.141, -7.715], [-2.201, 1.56, -7.672], [-10.902, 1.56, -7.671], [-6.554, 1.55, -7.662], [-13.068, 6.185, -7.61], [-0.04, 6.183, -7.61], [-15.294, 1.399, -7.508], [-10.925, 3.09, -5.463], [-6.555, 3.09, -5.463], [-2.185, 3.09, -5.463], [-15.295, 3.09, -5.463], [-13.11, 4.635, -5.463], [-8.74, 4.635, -5.463], [-4.37, 4.635, -5.463], [0.0, 4.635, -5.463], [-8.74, 0.0, -3.278], [-4.37, 0.0, -3.278], [0.0, 0.0, -3.278], [-13.11, 0.0, -3.278], [-10.925, 1.545, -3.278], [-6.555, 1.545, -3.278], [-2.185, 1.545, -3.278], [-15.295, 1.545, -3.278], [-6.555, 3.09, -1.092], [-2.185, 3.09, -1.092], [-15.295, 3.09, -1.092], [-10.925, 3.09, -1.092], [-8.74, 4.635, -1.092], [-4.37, 4.635, -1.092], [0.0, 4.635, -1.092], [-13.11, 4.635, -1.092], [-4.37, 0.0, 1.092], [0.0, 0.0, 1.092], [-13.11, 0.0, 1.092], [-8.74, 0.0, 1.092], [-6.555, 1.545, 1.092], [-2.185, 1.545, 1.092], [-15.295, 1.545, 1.092], [-10.925, 1.545, 1.092], [-2.185, 3.09, 3.278], [-15.295, 3.09, 3.278], [-10.925, 3.09, 3.278], [-6.555, 3.09, 3.278], [-4.37, 4.635, 3.278], [0.0, 4.635, 3.278], [-13.11, 4.635, 3.278], [-8.74, 4.635, 3.278], [0.0, 0.0, 5.463], [-13.11, 0.0, 5.463], [-8.74, 0.0, 5.463], [-4.37, 0.0, 5.463], [-2.185, 1.545, 5.463], [-15.295, 1.545, 5.463], [-10.925, 1.545, 5.463], [-6.555, 1.545, 5.463], [-10.921, 3.139, 7.552], [-4.316, 4.593, 7.608], [-6.549, 3.124, 7.626], [-17.458, 4.625, 7.641], [-13.104, 4.651, 7.648], [-8.738, 4.644, 7.655], [-15.263, 3.04, 7.718], [-2.144, 3.012, 7.722], [-17.442, 0.256, 9.624], [-6.531, 1.462, 9.68], [-4.337, 6.124, 9.776], [-11.0, 1.728, 9.854], [-13.075, 5.977, 9.987], [-9.707, 5.364, 10.012], [-15.148, 1.655, 10.06], [-2.246, 1.679, 10.103], [-5.602, 4.233, 11.312], [-8.571, 1.074, 11.265], [-11.598, 4.142, 11.284], [-17.314, 4.319, 11.352], [-17.329, 1.204, 12.857], [-2.694, 4.069, 12.885], [-14.417, 4.147, 12.896], [-5.491, 1.264, 12.918], [-8.551, 4.367, 12.919], [-11.566, 1.206, 12.996], [-8.532, 1.241, 13.449], [-11.488, 4.223, 13.477], [-14.387, 1.217, 13.529], [-2.707, 1.244, 13.578], [-5.576, 4.336, 13.578], [-17.299, 4.341, 13.603], [-9.419, 0.304, 14.718], [-7.654, 0.317, 14.726], [-12.364, 5.171, 14.747], [-7.656, 2.123, 14.728], [-10.598, 5.188, 14.734], [-9.42, 2.113, 14.73], [-15.27, 2.103, 14.793], [-15.268, 0.298, 14.78], [-1.833, 0.317, 14.829], [-13.53, 0.276, 14.779], [-3.573, 0.315, 14.831], [-6.497, 3.408, 14.78], [-6.494, 5.222, 14.784], [-10.585, 3.38, 14.759], [-1.825, 2.116, 14.852], [-16.412, 3.397, 14.822], [-13.518, 2.097, 14.809], [-0.683, 3.4, 14.843], [-12.35, 3.371, 14.792], [-3.58, 2.122, 14.862], [-4.723, 5.219, 14.831], [-16.407, 5.208, 14.825], [-0.694, 5.215, 14.842], [-4.737, 3.406, 14.845], [-14.391, 1.189, 16.041], [-11.46, 4.293, 15.999], [-2.703, 1.21, 16.097], [-17.282, 4.307, 16.067], [-8.539, 1.208, 15.967], [-5.636, 4.314, 16.044], [-14.376, 4.286, 16.93], [-11.477, 1.168, 16.892], [-2.703, 4.303, 16.932], [-17.278, 1.166, 16.906], [-8.537, 4.26, 16.926], [-5.6, 1.168, 16.918], [-14.386, 1.194, 17.72], [-11.461, 4.296, 17.682], [-2.709, 1.202, 17.779], [-17.289, 4.295, 17.749], [-8.54, 1.203, 17.662], [-5.629, 4.299, 17.726], [-15.253, 2.103, 18.964], [-12.34, 5.195, 18.927], [-3.598, 2.108, 19.006], [-0.687, 5.199, 18.993], [-9.428, 2.104, 18.907], [-6.514, 5.199, 18.955], [-15.252, 0.295, 18.967], [-12.337, 3.386, 18.928], [-3.596, 0.301, 19.011], [-0.684, 3.389, 18.991], [-9.426, 0.297, 18.904], [-6.51, 3.389, 18.956], [-13.494, 2.102, 18.945], [-10.58, 5.195, 18.918], [-1.839, 2.106, 19.015], [-16.408, 5.195, 18.984], [-7.669, 2.104, 18.923], [-4.752, 5.199, 18.975], [-13.494, 0.296, 18.947], [-10.583, 3.387, 18.922], [-1.84, 0.301, 19.021], [-16.41, 3.388, 18.984], [-7.67, 0.299, 18.922], [-4.754, 3.391, 18.974], [-14.36, 1.197, 20.19], [-11.456, 4.294, 20.162], [-2.721, 1.208, 20.267], [-17.289, 4.295, 20.225], [-8.56, 1.197, 20.15], [-5.634, 4.297, 20.204], [-14.356, 4.288, 21.006], [-11.454, 1.163, 21.022], [-2.715, 4.26, 21.006], [-17.257, 1.173, 21.041], [-8.55, 4.29, 20.992], [-5.653, 1.171, 21.024], [-14.356, 1.196, 21.866], [-11.46, 4.304, 21.844], [-2.722, 1.214, 21.968], [-17.293, 4.302, 21.904], [-8.566, 1.196, 21.833], [-5.627, 4.303, 21.885]]}, "structure_relaxed_in_r2scan": {"lattice_angstrom": [[0.0, 6.18, 0.0], [-17.48, 0.0, 0.0], [-4.914, 2.733, 38.117]], "species": ["B", "B", "B", "B", "B", "B", "B", "B", "B", "B", "B", "B", "B", "B", "B", "B", "B", "B", "B", "B", "B", "B", "B", "B", "B", "B", "B", "B", "B", "B", "La", "La", "La", "La", "La", "La", "Al", "Sb", "Sb", "Sb", "Sb", "Sb", "Al", "Al", "Al", "Sb", "Sb", "Al", "Al", "Al", "Sb", "Sb", "Sb", "Al", "Al", "Sb", "Al", "Al", "Al", "Al", "Sb", "Sb", "Sb", "Sb", "Al", "Al", "Al", "Al", "Sb", "Sb", "Sb", "Sb", "Al", "Al", "Al", "Al", "Sb", "Sb", "Sb", "Sb", "Al", "Al", "Al", "Al", "Sb", "Sb", "Sb", "Sb", "Al", "Al", "Al", "Al", "Sb", "Sb", "Sb", "Sb", "Al", "Al", "Al", "Al", "Sb", "Sb", "Sb", "Sb", "Al", "Sb", "Al", "Sb", "Sb", "Sb", "Al", "Al", "Al", "Sb", "Al", "Sb", "Al", "Al", "Sb", "Sb", "Sb", "Al", "Al", "Sb", "La", "La", "La", "La", "La", "La", "B", "B", "B", "B", "B", "B", "B", "B", "B", "B", "B", "B", "B", "B", "B", "B", "B", "B", "B", "B", "B", "B", "B", "B", "B", "B", "B", "B", "B", "B", "B", "B", "B", "B", "B", "B", "La", "La", "La", "La", "La", "La", "B", "B", "B", "B", "B", "B", "B", "B", "B", "B", "B", "B", "B", "B", "B", "B", "B", "B", "B", "B", "B", "B", "B", "B", "B", "B", "B", "B", "B", "B", "B", "B", "B", "B", "B", "B", "La", "La", "La", "La", "La", "La", "B", "B", "B", "B", "B", "B"], "cartesian_positions_angstrom": [[-11.462, 0.628, -14.978], [-1.626, 0.628, -14.995], [-11.45, 2.447, -14.976], [-1.635, 2.449, -14.997], [-5.651, 2.447, -15.012], [-7.437, 2.446, -15.004], [-5.654, 0.624, -15.001], [-7.431, 0.625, -14.994], [-2.762, 5.529, -15.018], [-10.326, 5.528, -14.998], [-2.768, 3.718, -15.026], [-17.323, 2.462, -14.95], [-10.319, 3.718, -14.999], [-13.247, 2.461, -14.936], [-8.553, 5.52, -14.984], [-4.532, 5.521, -15.005], [-17.321, 0.64, -14.932], [-8.557, 3.724, -14.982], [-13.25, 0.64, -14.92], [-4.529, 3.723, -15.007], [-14.385, 3.738, -14.894], [-16.186, 3.739, -14.898], [-14.391, 5.549, -14.892], [-16.181, 5.549, -14.896], [-6.539, 1.57, -13.763], [-0.778, 1.569, -13.726], [-12.316, 1.568, -13.71], [-9.455, 4.623, -13.711], [-3.632, 4.614, -13.734], [-15.289, 4.656, -13.609], [-15.288, 1.578, -13.06], [-9.419, 1.399, -13.072], [-3.666, 1.434, -13.104], [-0.89, 4.604, -13.026], [-12.206, 4.6, -13.01], [-6.532, 4.594, -12.984], [-15.291, 4.584, -11.451], [-6.533, 1.399, -11.529], [-12.289, 1.37, -11.462], [-0.81, 1.371, -11.476], [-8.825, 4.813, -10.109], [-4.284, 4.802, -10.105], [-2.141, 3.131, -9.823], [-10.964, 3.137, -9.815], [-15.296, 2.599, -9.836], [-17.302, 4.508, -9.639], [-13.287, 4.505, -9.631], [-6.557, 3.368, -9.646], [-8.729, 6.117, -7.731], [-4.379, 6.117, -7.733], [-2.217, 1.551, -7.654], [-10.889, 1.551, -7.651], [-6.555, 1.549, -7.658], [-13.075, 6.198, -7.61], [-0.034, 6.195, -7.611], [-15.296, 1.412, -7.513], [-10.925, 3.09, -5.463], [-6.555, 3.09, -5.463], [-2.185, 3.09, -5.463], [-15.295, 3.09, -5.463], [-13.11, 4.635, -5.463], [-8.74, 4.635, -5.463], [-4.37, 4.635, -5.463], [0.0, 4.635, -5.463], [-8.74, 0.0, -3.278], [-4.37, 0.0, -3.278], [0.0, 0.0, -3.278], [-13.11, 0.0, -3.278], [-10.925, 1.545, -3.278], [-6.555, 1.545, -3.278], [-2.185, 1.545, -3.278], [-15.295, 1.545, -3.278], [-6.555, 3.09, -1.092], [-2.185, 3.09, -1.092], [-15.295, 3.09, -1.092], [-10.925, 3.09, -1.092], [-8.74, 4.635, -1.092], [-4.37, 4.635, -1.092], [0.0, 4.635, -1.092], [-13.11, 4.635, -1.092], [-4.37, 0.0, 1.092], [0.0, 0.0, 1.092], [-13.11, 0.0, 1.092], [-8.74, 0.0, 1.092], [-6.555, 1.545, 1.092], [-2.185, 1.545, 1.092], [-15.295, 1.545, 1.092], [-10.925, 1.545, 1.092], [-2.185, 3.09, 3.278], [-15.295, 3.09, 3.278], [-10.925, 3.09, 3.278], [-6.555, 3.09, 3.278], [-4.37, 4.635, 3.278], [0.0, 4.635, 3.278], [-13.11, 4.635, 3.278], [-8.74, 4.635, 3.278], [0.0, 0.0, 5.463], [-13.11, 0.0, 5.463], [-8.74, 0.0, 5.463], [-4.37, 0.0, 5.463], [-2.185, 1.545, 5.463], [-15.295, 1.545, 5.463], [-10.925, 1.545, 5.463], [-6.555, 1.545, 5.463], [-10.923, 3.147, 7.539], [-4.308, 4.586, 7.6], [-6.555, 3.134, 7.636], [-17.454, 4.634, 7.639], [-13.125, 4.631, 7.626], [-8.759, 4.666, 7.66], [-15.287, 3.003, 7.737], [-2.131, 2.996, 7.733], [-17.424, 0.238, 9.645], [-6.541, 1.424, 9.658], [-4.306, 6.12, 9.772], [-10.965, 1.865, 9.927], [-13.046, 5.975, 9.952], [-9.668, 5.381, 10.058], [-15.104, 1.635, 10.078], [-2.226, 1.683, 10.118], [-5.603, 4.266, 11.353], [-8.559, 1.108, 11.318], [-11.599, 4.229, 11.329], [-17.302, 4.284, 11.381], [-17.292, 1.204, 12.899], [-2.696, 4.132, 12.941], [-14.421, 4.24, 12.943], [-5.482, 1.215, 12.943], [-8.549, 4.333, 12.974], [-11.584, 1.139, 13.016], [-8.536, 1.21, 13.498], [-11.487, 4.236, 13.516], [-14.384, 1.144, 13.575], [-2.713, 1.183, 13.621], [-5.564, 4.316, 13.608], [-17.3, 4.318, 13.63], [-9.432, 0.277, 14.785], [-7.632, 0.297, 14.784], [-12.374, 5.16, 14.819], [-7.642, 2.108, 14.788], [-10.58, 5.179, 14.804], [-9.428, 2.1, 14.785], [-15.278, 2.075, 14.848], [-15.281, 0.28, 14.859], [-1.822, 0.286, 14.889], [-13.514, 0.255, 14.87], [-3.576, 0.282, 14.905], [-6.505, 3.384, 14.817], [-6.499, 5.205, 14.842], [-10.577, 3.357, 14.796], [-1.815, 2.083, 14.891], [-16.4, 3.365, 14.858], [-13.507, 2.078, 14.848], [-0.696, 3.368, 14.871], [-12.364, 3.351, 14.822], [-3.581, 2.096, 14.9], [-4.708, 5.193, 14.882], [-16.4, 5.186, 14.884], [-0.703, 5.187, 14.888], [-4.715, 3.375, 14.87], [-14.383, 1.181, 16.106], [-11.453, 4.265, 16.056], [-2.702, 1.187, 16.152], [-17.284, 4.275, 16.113], [-8.54, 1.192, 16.031], [-5.635, 4.285, 16.092], [-14.364, 4.259, 16.879], [-11.463, 1.176, 16.849], [-2.72, 4.274, 16.918], [-17.282, 1.183, 16.922], [-8.552, 4.272, 16.837], [-5.628, 1.186, 16.894], [-14.382, 1.185, 17.757], [-11.459, 4.268, 17.72], [-2.709, 1.185, 17.811], [-17.29, 4.269, 17.779], [-8.538, 1.184, 17.701], [-5.628, 4.27, 17.758], [-15.261, 2.085, 19.004], [-12.346, 5.176, 18.967], [-3.607, 2.087, 19.039], [-0.693, 5.179, 19.026], [-9.434, 2.085, 18.949], [-6.522, 5.176, 18.992], [-15.26, 0.278, 19.001], [-12.346, 3.366, 18.969], [-3.608, 0.28, 19.04], [-0.696, 3.368, 19.027], [-9.434, 0.277, 18.942], [-6.521, 3.367, 18.993], [-13.48, 2.086, 18.983], [-10.569, 5.176, 18.959], [-1.828, 2.087, 19.049], [-16.396, 5.177, 19.016], [-7.655, 2.085, 18.961], [-4.742, 5.178, 19.009], [-13.48, 0.276, 18.978], [-10.568, 3.366, 18.961], [-1.827, 0.281, 19.048], [-16.396, 3.367, 19.018], [-7.655, 0.278, 18.96], [-4.74, 3.369, 19.007], [-14.354, 1.178, 20.226], [-11.454, 4.27, 20.208], [-2.72, 1.184, 20.301], [-17.287, 4.272, 20.262], [-8.559, 1.181, 20.188], [-5.633, 4.272, 20.242], [-14.368, 4.272, 21.096], [-11.458, 1.184, 21.083], [-2.717, 4.28, 21.146], [-17.285, 1.184, 21.127], [-8.55, 4.27, 21.08], [-5.634, 1.181, 21.115], [-14.352, 1.174, 21.877], [-11.46, 4.27, 21.875], [-2.719, 1.189, 21.973], [-17.293, 4.275, 21.928], [-8.563, 1.176, 21.846], [-5.623, 4.274, 21.91]]}}], "notes_on_the_results": {"notes": ["the search could add or remove atoms at the chemical potentials given, as if from a reservoir, and the interface energy includes what that gained; had the two crystals been their only source, with pure elements left over, the same cells would give 2.37 J/m², or less if those elements reacted in turn"]}, "run_times": ["structure search with the learned potential PET-MAD, 4 runs (113 to 220 atoms): 565 to 1,320 s each on 16 vCPUs (Intel Xeon).", "r²SCAN relaxation in our DFT code, 2 runs (220 atoms): 337 to 399 s each on 16 vCPUs (AMD EPYC).", "r²SCAN single point in our DFT code (220 atoms): 1,579 s on 16 vCPUs (AMD EPYC).", "r²SCAN single point in our DFT code (220 atoms): 162 s on 16 vCPUs (AMD EPYC)."]}